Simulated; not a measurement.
{"material": "monolayer WSSe (S side down) on Mo(111)", "family": "contacts to monolayer semiconductors", "design": {"channel": "S-down-WSSe", "contact": "Mo", "face": "(111)"}, "system": "monolayer WSSe (S side down) on Mo(111)", "channel": "WSSe (S side down)", "contact": "Mo", "contact_structure": "bcc", "contact_face": "(111)", "method": "One unstrained sheet on a slab of the contact, relaxed in r²SCAN+rVV10 by our DFT code, with 0.1 eV of Gaussian smearing, from a structure that the learned potential PET-MAD had chosen and relaxed. The free sheet's HSE06 band edges, with spin–orbit shifts from r²SCAN in VASP, are placed by the electrostatic potential at the sheet's innermost atoms. The values are the cells' weighted mean.", "check_against_measurements": {"summary": "Against published spectra of 18 monolayers on clean conductors (such as those of Bruix et al.), hole barriers were 0.20 eV off (root mean square, and 0.64 at worst), and the change from one channel to another 0.13 eV off, while three monolayer transistors' electron barriers (Xing et al. and Liu et al.) were 0.16 to 0.63 eV under the calculated ones. The change from one contact to another is much less sure: in those spectra it was 0.23 eV off, no better than predicting no change (0.20), and in devices, mostly of thicker flakes that were calculated as one sheet, it was 0.34 eV off against 0.42, a gain that rests on one laboratory's series, with only 5 of 14 large calculated changes measured at half their size or more. One more measured contact gave no result, as its relaxation didn't settle. A later comparison, with one spectrum each of MoSSe, WSSe, PtTe₂, phosphorene, arsenene and PbI₂ (such as that of Sakano et al.), was worse: their hole barriers were 0.38 eV off (0.73 for phosphorene), and a change of channel 0.41 eV, against 0.73 for predicting none. Beyond those, only the dichalcogenides of Mo and W, PtSe₂, InSe and GaSe were compared. The other properties, the metallic compounds and most of the other contacts weren't.", "properties": {"electron barrier": {"bar": "missed, with an error of 0.23 eV in a change of contact in spectra, against 0.20 for predicting no change, though it met the bar in devices and, over all the spectra, for a change of channel", "least_change_taken_as_resolved": "0.45 eV"}, "hole barrier": {"bar": "missed, with an error of 0.23 eV in a change of contact in spectra, against 0.20 for predicting no change, though it met the bar in devices and, over all the spectra, for a change of channel", "least_change_taken_as_resolved": "0.45 eV"}}, "failed": {"a barrier's change between two contacts, against spectra": "an error in a change of 0.23 eV, against a bar of 0.40 and 0.20 for predicting no change, though it beat that against devices"}}, "limits": "This is an ideal, clean and static contact to an undoped sheet, unlike a metal that is evaporated straight onto one. The free sheet's edges are moved rigidly, which leaves out the contact's screening of the gap and the mixing of their states. Barriers read from transistors can be far lower. Only pure Fe, Co and Ni have spin, and no charge density wave is looked for, though a contact's free top layer can relax into one. The sheet can shift one thin slab's work function by up to about 0.3 eV.", "notes": ["its edges are moved with the potential at its middle, so once carriers enter a band that lies on one side, the barriers can be off by about 0.3 eV"], "caution": "Some of these results are doubtful; see the notes after them.", "definitions": "The electron barrier is the sheet's conduction edge less the Fermi level, and the hole barrier the Fermi level less its valence edge. The spacing is between the two facing planes of atoms. The work of separation parts the two without letting either relax.", "free_sheet": {"structure": "Janus 2H", "lattice_A": [3.233, 3.233], "ionisation_energy_eV": 5.964, "electron_affinity_eV": 4.034}, "values": {"electron_barrier_eV": 0.748, "hole_barrier_eV": 1.182, "work_function_of_slab_underside_eV": 4.027, "vacuum_level_change_on_adding_sheet_eV": 0.045, "rigid_work_of_separation_J_per_m2": 2.023, "spacing_between_outer_planes_A": 1.826}, "cells": [{"contact_thickness": "9 planes", "contact_strains": [-0.009, -0.009], "area_A2": 117.67, "weight": 0.5, "values": {"electron_barrier_eV": 0.74, "hole_barrier_eV": 1.19, "work_function_of_slab_underside_eV": 3.94, "vacuum_level_change_on_adding_sheet_eV": 0.125, "rigid_work_of_separation_J_per_m2": 2.08, "spacing_between_outer_planes_A": 1.817}, "largest_force_eV_per_A": 0.03, "structure_from_learned_potential": {"cell_A": [[-3.233, 11.199, 0.0], [-8.082, -8.4, 0.0], [0.0, 0.0, 26.276]], "symbols": ["W", "S", "Se", "W", "S", "Se", "W", "S", "Se", "W", "S", "Se", "W", "S", "Se", "W", "S", "Se", "W", "S", "Se", "W", "S", "Se", "W", "S", "Se", "W", "S", "Se", "W", "S", "Se", "W", "S", "Se", "W", "S", "Se", "Mo", "Mo", "Mo", "Mo", "Mo", "Mo", "Mo", "Mo", "Mo", "Mo", "Mo", "Mo", "Mo", "Mo", "Mo", "Mo", "Mo", "Mo", "Mo", "Mo", "Mo", "Mo", "Mo", "Mo", "Mo", "Mo", "Mo", "Mo", "Mo", "Mo", "Mo", "Mo", "Mo", "Mo", "Mo", "Mo", "Mo", "Mo", "Mo", "Mo", "Mo", "Mo", "Mo", "Mo", "Mo", "Mo", "Mo", "Mo", "Mo", "Mo", "Mo", "Mo", "Mo", "Mo", "Mo", "Mo", "Mo", "Mo", "Mo", "Mo", "Mo", "Mo", "Mo"], "positions_A": [[-13.391, -0.642, 17.316], [-13.404, 1.33, 15.695], [-13.406, 1.329, 18.875], [-15.115, 2.307, 17.313], [-15.115, 4.265, 15.786], [-14.995, 4.043, 19.154], [-16.628, 5.056, 17.557], [-16.683, 6.903, 16.034], [-16.637, 6.93, 19.273], [-11.707, 2.328, 17.318], [-11.735, 4.296, 15.856], [-11.816, 4.066, 19.153], [-13.421, 5.022, 17.466], [-13.381, 6.986, 16.103], [-13.436, 6.87, 19.246], [-15.051, 7.871, 17.554], [-14.897, 9.605, 15.858], [-15.061, 9.789, 19.153], [-10.158, 5.033, 17.554], [-10.23, 6.919, 16.1], [-10.101, 6.93, 19.246], [-11.786, 7.865, 17.636], [-11.753, 9.686, 16.102], [-11.819, 9.788, 19.251], [-13.43, 10.7, 17.472], [-13.245, 12.549, 15.802], [-13.49, 12.555, 19.158], [-6.935, 5.076, 17.557], [-7.002, 6.779, 15.785], [-6.872, 6.994, 19.155], [-8.509, 7.866, 17.464], [-8.725, 9.691, 15.854], [-8.482, 9.735, 19.146], [-10.154, 10.691, 17.554], [-10.171, 12.586, 16.032], [-10.165, 12.532, 19.276], [-11.794, 13.459, 17.562], [-11.738, 15.299, 16.036], [-11.782, 15.328, 19.275], [-0.056, -0.117, 14.08], [-2.541, 3.568, 13.851], [-4.255, -0.392, 14.088], [-6.204, -4.381, 13.856], [-5.155, 7.309, 14.083], [-6.928, 3.199, 13.936], [-8.803, -0.78, 13.851], [-9.054, 1.75, 13.153], [-8.308, -5.904, 13.174], [-2.08, -1.466, 13.133], [-7.124, 5.769, 13.159], [-2.808, 6.149, 13.176], [-4.608, 2.083, 13.157], [-6.435, -1.843, 13.177], [-6.697, 0.667, 12.283], [-9.237, 4.266, 12.283], [-3.002, 8.666, 12.283], [-4.85, 4.666, 12.283], [-8.544, -3.333, 12.283], [-2.309, 1.067, 12.283], [-4.157, -2.933, 12.283], [-4.388, -0.4, 11.348], [-6.928, 3.2, 11.348], [-8.775, -0.8, 11.348], [-2.54, 3.6, 11.348], [-6.235, -4.4, 11.348], [-8.082, -8.4, 11.348], [-5.08, 7.2, 11.348], [-2.078, -1.467, 10.428], [-4.619, 2.133, 10.428], [-6.466, -1.867, 10.428], [-8.313, -5.866, 10.428], [-7.159, 5.733, 10.428], [-9.006, 1.733, 10.428], [-2.771, 6.133, 10.428], [-3.002, 8.666, 9.502], [-2.309, 1.067, 9.502], [-4.157, -2.933, 9.502], [-9.237, 4.266, 9.502], [-4.85, 4.666, 9.502], [-6.697, 0.667, 9.502], [-8.544, -3.333, 9.502], [-8.775, -0.8, 8.492], [0.0, 0.0, 8.492], [-5.08, 7.2, 8.492], [-6.928, 3.2, 8.492], [-2.54, 3.6, 8.492], [-4.388, -0.4, 8.492], [-6.235, -4.4, 8.492], [-6.466, -1.867, 7.72], [-9.006, 1.733, 7.72], [-2.771, 6.133, 7.72], [-4.619, 2.133, 7.72], [-8.313, -5.866, 7.72], [-2.078, -1.467, 7.72], [-7.159, 5.733, 7.72], [-4.157, -2.933, 7.0], [-6.697, 0.667, 7.0], [-8.544, -3.333, 7.0], [-2.309, 1.067, 7.0], [-9.237, 4.266, 7.0], [-3.002, 8.666, 7.0], [-4.85, 4.666, 7.0]]}, "structure_after_dft": {"cell_A": [[-3.233, 11.199, 0.0], [-8.082, -8.4, 0.0], [0.0, 0.0, 26.276]], "symbols": ["W", "S", "Se", "W", "S", "Se", "W", "S", "Se", "W", "S", "Se", "W", "S", "Se", "W", "S", "Se", "W", "S", "Se", "W", "S", "Se", "W", "S", "Se", "W", "S", "Se", "W", "S", "Se", "W", "S", "Se", "W", "S", "Se", "Mo", "Mo", "Mo", "Mo", "Mo", "Mo", "Mo", "Mo", "Mo", "Mo", "Mo", "Mo", "Mo", "Mo", "Mo", "Mo", "Mo", "Mo", "Mo", "Mo", "Mo", "Mo", "Mo", "Mo", "Mo", "Mo", "Mo", "Mo", "Mo", "Mo", "Mo", "Mo", "Mo", "Mo", "Mo", "Mo", "Mo", "Mo", "Mo", "Mo", "Mo", "Mo", "Mo", "Mo", "Mo", "Mo", "Mo", "Mo", "Mo", "Mo", "Mo", "Mo", "Mo", "Mo", "Mo", "Mo", "Mo", "Mo", "Mo", "Mo", "Mo", "Mo", "Mo"], "positions_A": [[-13.307, -0.725, 17.274], [-13.394, 1.333, 15.685], [-13.395, 1.332, 18.766], [-15.22, 2.286, 17.274], [-15.09, 4.313, 15.69], [-14.97, 4.039, 19.062], [-16.605, 5.045, 17.474], [-16.667, 6.9, 15.949], [-16.639, 6.913, 19.194], [-11.655, 2.436, 17.275], [-11.739, 4.435, 15.657], [-11.809, 4.069, 19.173], [-13.321, 5.003, 17.412], [-13.368, 7.008, 16.122], [-13.466, 6.881, 19.208], [-15.069, 7.961, 17.488], [-14.766, 9.546, 15.654], [-15.049, 9.791, 19.172], [-10.215, 4.968, 17.489], [-10.24, 6.916, 16.122], [-10.081, 6.896, 19.208], [-11.777, 7.865, 17.639], [-11.725, 9.672, 16.122], [-11.786, 9.819, 19.208], [-13.485, 10.634, 17.411], [-13.198, 12.511, 15.69], [-13.495, 12.542, 19.062], [-6.922, 5.096, 17.474], [-7.044, 6.773, 15.69], [-6.868, 7.015, 19.061], [-8.527, 7.96, 17.411], [-8.828, 9.614, 15.655], [-8.475, 9.736, 19.172], [-10.05, 10.668, 17.488], [-10.17, 12.583, 15.949], [-10.172, 12.552, 19.194], [-11.807, 13.456, 17.474], [-11.73, 15.314, 15.949], [-11.754, 15.332, 19.194], [-0.054, -0.148, 14.118], [-2.54, 3.513, 13.932], [-4.23, -0.372, 14.12], [-6.16, -4.357, 13.933], [-5.183, 7.322, 14.12], [-6.927, 3.2, 14.009], [-8.85, -0.756, 13.933], [-9.04, 1.739, 13.206], [-8.308, -5.901, 13.234], [-2.078, -1.467, 13.203], [-7.137, 5.76, 13.206], [-2.804, 6.146, 13.236], [-4.606, 2.101, 13.206], [-6.438, -1.844, 13.236], [-6.697, 0.667, 12.304], [-9.237, 4.266, 12.304], [-3.002, 8.666, 12.304], [-4.85, 4.666, 12.304], [-8.544, -3.333, 12.304], [-2.309, 1.067, 12.304], [-4.157, -2.933, 12.304], [-4.388, -0.4, 11.406], [-6.928, 3.2, 11.406], [-8.775, -0.8, 11.406], [-2.54, 3.6, 11.406], [-6.235, -4.4, 11.406], [-8.082, -8.4, 11.406], [-5.08, 7.2, 11.406], [-2.078, -1.467, 10.42], [-4.619, 2.133, 10.42], [-6.466, -1.867, 10.42], [-8.313, -5.866, 10.42], [-7.159, 5.733, 10.42], [-9.006, 1.733, 10.42], [-2.771, 6.133, 10.42], [-3.002, 8.666, 9.547], [-2.309, 1.067, 9.547], [-4.157, -2.933, 9.547], [-9.237, 4.266, 9.547], [-4.85, 4.666, 9.547], [-6.697, 0.667, 9.547], [-8.544, -3.333, 9.547], [-8.775, -0.8, 8.51], [0.0, 0.0, 8.51], [-5.08, 7.2, 8.51], [-6.928, 3.2, 8.51], [-2.54, 3.6, 8.51], [-4.388, -0.4, 8.51], [-6.235, -4.4, 8.51], [-6.466, -1.867, 7.79], [-9.006, 1.733, 7.79], [-2.771, 6.133, 7.79], [-4.619, 2.133, 7.79], [-8.313, -5.866, 7.79], [-2.078, -1.467, 7.79], [-7.159, 5.733, 7.79], [-4.157, -2.933, 7.052], [-6.697, 0.667, 7.052], [-8.544, -3.333, 7.052], [-2.309, 1.067, 7.052], [-9.237, 4.266, 7.052], [-3.002, 8.666, 7.052], [-4.85, 4.666, 7.052]]}}, {"contact_thickness": "10 planes", "contact_strains": [-0.009, -0.009], "area_A2": 117.67, "weight": 0.5, "values": {"electron_barrier_eV": 0.755, "hole_barrier_eV": 1.175, "work_function_of_slab_underside_eV": 4.114, "vacuum_level_change_on_adding_sheet_eV": -0.035, "rigid_work_of_separation_J_per_m2": 1.966, "spacing_between_outer_planes_A": 1.834}, "largest_force_eV_per_A": 0.046, "structure_from_learned_potential": {"cell_A": [[-3.233, 11.199, 0.0], [-8.082, -8.4, 0.0], [0.0, 0.0, 27.256]], "symbols": ["W", "S", "Se", "W", "S", "Se", "W", "S", "Se", "W", "S", "Se", "W", "S", "Se", "W", "S", "Se", "W", "S", "Se", "W", "S", "Se", "W", "S", "Se", "W", "S", "Se", "W", "S", "Se", "W", "S", "Se", "W", "S", "Se", "Mo", "Mo", "Mo", "Mo", "Mo", "Mo", "Mo", "Mo", "Mo", "Mo", "Mo", "Mo", "Mo", "Mo", "Mo", "Mo", "Mo", "Mo", "Mo", "Mo", "Mo", "Mo", "Mo", "Mo", "Mo", "Mo", "Mo", "Mo", "Mo", "Mo", "Mo", "Mo", "Mo", "Mo", "Mo", "Mo", "Mo", "Mo", "Mo", "Mo", "Mo", "Mo", "Mo", "Mo", "Mo", "Mo", "Mo", "Mo", "Mo", "Mo", "Mo", "Mo", "Mo", "Mo", "Mo", "Mo", "Mo", "Mo", "Mo", "Mo", "Mo", "Mo", "Mo", "Mo", "Mo", "Mo", "Mo", "Mo", "Mo", "Mo"], "positions_A": [[-13.574, -3.616, 18.535], [-13.657, -1.772, 17.015], [-13.558, -1.712, 20.187], [-15.221, -0.772, 18.532], [-15.167, 1.091, 16.97], [-15.261, 1.096, 20.207], [-16.833, 2.021, 18.423], [-16.736, 3.898, 16.874], [-16.874, 3.846, 20.164], [-11.975, -0.778, 18.415], [-12.057, 1.13, 16.881], [-11.946, 1.036, 20.169], [-13.594, 2.007, 18.538], [-13.597, 3.86, 17.013], [-13.597, 3.864, 20.256], [-15.21, 4.785, 18.536], [-15.218, 6.61, 16.975], [-15.164, 6.685, 20.206], [-10.384, 1.983, 18.428], [-10.414, 3.888, 16.973], [-10.372, 3.811, 20.206], [-11.996, 4.799, 18.534], [-12.004, 6.562, 16.87], [-11.974, 6.71, 20.164], [-13.578, 7.587, 18.425], [-13.683, 9.408, 16.733], [-13.551, 9.494, 20.048], [-7.118, 1.977, 18.409], [-7.135, 3.934, 17.013], [-7.135, 3.812, 20.185], [-8.776, 4.783, 18.533], [-8.69, 6.63, 17.008], [-8.795, 6.69, 20.186], [-10.392, 7.59, 18.407], [-10.282, 9.427, 16.73], [-10.417, 9.487, 20.042], [-11.986, 10.399, 18.285], [-11.997, 12.362, 16.728], [-11.976, 12.206, 20.047], [0.017, -0.001, 14.836], [-2.543, 3.62, 14.837], [-4.401, -0.416, 14.841], [-6.278, -4.394, 14.764], [-5.059, 7.24, 14.757], [-6.906, 3.157, 14.761], [-8.769, -0.8, 15.084], [-9.01, 1.691, 14.098], [-8.314, -5.874, 14.025], [-2.088, -1.46, 14.024], [-7.159, 5.732, 14.024], [-2.736, 6.152, 14.102], [-4.611, 2.14, 14.027], [-6.499, -1.844, 14.098], [-6.697, 0.667, 13.203], [-9.237, 4.266, 13.203], [-3.002, 8.666, 13.203], [-4.85, 4.666, 13.203], [-8.544, -3.333, 13.203], [-2.309, 1.067, 13.203], [-4.157, -2.933, 13.203], [-4.388, -0.4, 12.278], [-6.928, 3.2, 12.278], [-8.775, -0.8, 12.278], [-2.54, 3.6, 12.278], [-6.235, -4.4, 12.278], [-8.082, -8.4, 12.278], [-5.08, 7.2, 12.278], [-2.078, -1.467, 11.326], [-4.619, 2.133, 11.326], [-6.466, -1.867, 11.326], [-8.313, -5.866, 11.326], [-7.159, 5.733, 11.326], [-9.006, 1.733, 11.326], [-2.771, 6.133, 11.326], [-3.002, 8.666, 10.413], [-2.309, 1.067, 10.413], [-4.157, -2.933, 10.413], [-9.237, 4.266, 10.413], [-4.85, 4.666, 10.413], [-6.697, 0.667, 10.413], [-8.544, -3.333, 10.413], [-8.775, -0.8, 9.482], [0.0, 0.0, 9.482], [-5.08, 7.2, 9.482], [-6.928, 3.2, 9.482], [-2.54, 3.6, 9.482], [-4.388, -0.4, 9.482], [-6.235, -4.4, 9.482], [-6.466, -1.867, 8.466], [-9.006, 1.733, 8.466], [-2.771, 6.133, 8.466], [-4.619, 2.133, 8.466], [-8.313, -5.866, 8.466], [-2.078, -1.467, 8.466], [-7.159, 5.733, 8.466], [-4.157, -2.933, 7.713], [-6.697, 0.667, 7.713], [-8.544, -3.333, 7.713], [-2.309, 1.067, 7.713], [-9.237, 4.266, 7.713], [-3.002, 8.666, 7.713], [-4.85, 4.666, 7.713], [-5.08, 7.2, 7.0], [-4.388, -0.4, 7.0], [-6.235, -4.4, 7.0], [-3.233, 11.199, 7.0], [-6.928, 3.2, 7.0], [-8.775, -0.8, 7.0], [-2.54, 3.6, 7.0]]}, "structure_after_dft": {"cell_A": [[-3.233, 11.199, 0.0], [-8.082, -8.4, 0.0], [0.0, 0.0, 27.256]], "symbols": ["W", "S", "Se", "W", "S", "Se", "W", "S", "Se", "W", "S", "Se", "W", "S", "Se", "W", "S", "Se", "W", "S", "Se", "W", "S", "Se", "W", "S", "Se", "W", "S", "Se", "W", "S", "Se", "W", "S", "Se", "W", "S", "Se", "Mo", "Mo", "Mo", "Mo", "Mo", "Mo", "Mo", "Mo", "Mo", "Mo", "Mo", "Mo", "Mo", "Mo", "Mo", "Mo", "Mo", "Mo", "Mo", "Mo", "Mo", "Mo", "Mo", "Mo", "Mo", "Mo", "Mo", "Mo", "Mo", "Mo", "Mo", "Mo", "Mo", "Mo", "Mo", "Mo", "Mo", "Mo", "Mo", "Mo", "Mo", "Mo", "Mo", "Mo", "Mo", "Mo", "Mo", "Mo", "Mo", "Mo", "Mo", "Mo", "Mo", "Mo", "Mo", "Mo", "Mo", "Mo", "Mo", "Mo", "Mo", "Mo", "Mo", "Mo", "Mo", "Mo", "Mo", "Mo", "Mo", "Mo"], "positions_A": [[-12.926, -3.733, 18.55], [-12.879, -1.928, 17.025], [-12.938, -1.786, 20.131], [-14.614, -0.952, 18.334], [-14.346, 0.904, 16.604], [-14.643, 0.942, 19.996], [-16.039, 2.015, 18.203], [-16.12, 4.015, 16.603], [-16.194, 3.669, 20.081], [-11.22, -0.933, 18.411], [-11.317, 0.98, 16.874], [-11.322, 0.951, 20.113], [-12.964, 1.848, 18.395], [-12.883, 3.71, 16.872], [-12.904, 3.727, 20.114], [-14.586, 4.581, 18.414], [-14.621, 6.515, 17.029], [-14.468, 6.499, 20.132], [-9.663, 1.845, 18.398], [-9.734, 3.699, 16.871], [-9.709, 3.712, 20.117], [-11.307, 4.699, 18.395], [-11.436, 6.372, 16.608], [-11.253, 6.608, 19.994], [-12.908, 7.536, 18.335], [-13.195, 9.221, 16.598], [-12.859, 9.333, 20.08], [-6.41, 1.812, 18.335], [-6.432, 3.805, 17.028], [-6.525, 3.682, 20.13], [-8.129, 4.737, 18.414], [-7.858, 6.355, 16.606], [-8.115, 6.589, 20.076], [-9.625, 7.281, 18.199], [-9.695, 9.33, 16.629], [-9.696, 9.329, 19.706], [-11.504, 10.297, 18.202], [-11.387, 12.313, 16.611], [-11.271, 12.041, 19.998], [-0.001, 0.001, 14.921], [-2.453, 3.637, 14.833], [-4.438, -0.551, 15.033], [-6.338, -4.282, 15.034], [-5.155, 7.254, 14.836], [-6.941, 3.109, 14.834], [-8.622, -0.77, 15.033], [-9.0, 1.701, 14.112], [-8.289, -5.845, 14.11], [-2.108, -1.456, 14.111], [-7.193, 5.746, 14.151], [-2.743, 6.155, 14.149], [-4.613, 2.097, 14.151], [-6.466, -1.867, 14.125], [-6.697, 0.667, 13.234], [-9.237, 4.266, 13.234], [-3.002, 8.666, 13.234], [-4.85, 4.666, 13.234], [-8.544, -3.333, 13.234], [-2.309, 1.067, 13.234], [-4.157, -2.933, 13.234], [-4.388, -0.4, 12.321], [-6.928, 3.2, 12.321], [-8.775, -0.8, 12.321], [-2.54, 3.6, 12.321], [-6.235, -4.4, 12.321], [-8.082, -8.4, 12.321], [-5.08, 7.2, 12.321], [-2.078, -1.467, 11.403], [-4.619, 2.133, 11.403], [-6.466, -1.867, 11.403], [-8.313, -5.866, 11.403], [-7.159, 5.733, 11.403], [-9.006, 1.733, 11.403], [-2.771, 6.133, 11.403], [-3.002, 8.666, 10.46], [-2.309, 1.067, 10.46], [-4.157, -2.933, 10.46], [-9.237, 4.266, 10.46], [-4.85, 4.666, 10.46], [-6.697, 0.667, 10.46], [-8.544, -3.333, 10.46], [-8.775, -0.8, 9.554], [0.0, 0.0, 9.554], [-5.08, 7.2, 9.554], [-6.928, 3.2, 9.554], [-2.54, 3.6, 9.554], [-4.388, -0.4, 9.554], [-6.235, -4.4, 9.554], [-6.466, -1.867, 8.575], [-9.006, 1.733, 8.575], [-2.771, 6.133, 8.575], [-4.619, 2.133, 8.575], [-8.313, -5.866, 8.575], [-2.078, -1.467, 8.575], [-7.159, 5.733, 8.575], [-4.157, -2.933, 7.805], [-6.697, 0.667, 7.805], [-8.544, -3.333, 7.805], [-2.309, 1.067, 7.805], [-9.237, 4.266, 7.805], [-3.002, 8.666, 7.805], [-4.85, 4.666, 7.805], [-5.08, 7.2, 7.072], [-4.388, -0.4, 7.072], [-6.235, -4.4, 7.072], [-3.233, 11.199, 7.072], [-6.928, 3.2, 7.072], [-8.775, -0.8, 7.072], [-2.54, 3.6, 7.072]]}}], "notes_on_the_results": {"notes": ["the sheet is polar, so its ionisation energy and affinity are those of the side that faces the contact; on the free sheet's far side the vacuum level differs from that side's by −0.71 eV, in r²SCAN", "the sheet is bound by over 2 J/m², so mixed states probably fill its gap, and the barriers only say where the free sheet's edges would lie"]}, "run_times": ["starting structure from the learned potential PET-MAD, 2 runs (102 to 109 atoms): 76 to 102 s each on 16 vCPUs (AMD EPYC).", "r²SCAN+rVV10 relaxation in our DFT code, 2 runs (102 to 109 atoms): 1,054 to 2,754 s each on 60 vCPUs (Intel Xeon).", "r²SCAN+rVV10 single point in our DFT code, 2 runs (102 to 109 atoms): 223 to 297 s each on 60 vCPUs (Intel Xeon).", "r²SCAN+rVV10 single points on the whole and its two parts in our DFT code, 2 runs (102 to 109 atoms): 170 to 377 s each on 60 vCPUs (AMD EPYC, Intel Xeon)."]}